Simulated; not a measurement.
{"formula": "Ge4Se3S", "space_group": "P-1", "property": "point defect", "of": {"defect": "Se on Ge's site", "site": ["Ge", "2i", 0.2415, 0.6162, 0.6207]}, "method": {"name": "r²SCAN+rVV10 supercell at one k-point, searched from several starting structures in PBEsol, corrected for its size, and set against HSE06's band edges, with the energies of the states that are stable or nearly so from a larger supercell of 144 atoms", "program": "VASP 6.6.1, with our DFT code for the band edges and the permittivity, and pydefect 0.10.1 for the correction", "known_error": "This sort of defect wasn't checked systematically, but donors' levels deeper than 0.1 eV were 0.4 eV from measured ones on average, and anion vacancies' 0.6 eV; formation energies were 0.5 eV off for Schottky and Frenkel pairs, nearly all in halides, and a like calculation of neutral oxygen vacancies was 0.8 eV off; those tests had no larger supercell."}, "notes": ["The remaining notes are on the crystal's structure and ground state.", "The gap in r²SCAN+rVV10 is typically 20 to 30% too narrow, by our tests."], "caution": "Some of these results are doubtful; see the notes after them.", "values": {"host_band_gap_eV": 1.45, "stable_charges": [0, -2], "further_charges_may_be_stable": true, "transition_levels": [{"charges": "0/-2", "above_valence_band_eV": 0.63, "below_conduction_band_eV": 0.82}], "formation_energy_with_fermi_level_at_valence_band_top_eV": {"+2": 2.12, "+1": 2.22, "0": 2.1, "-1": 2.79, "-2": 3.36}, "formation_energy_with_fermi_level_in_mid_gap_eV": 1.91, "growth_for_these_energies": {"favours_the_defect": "most", "chemical_potentials_from_elements_at_0_K_eV": {"Se": -0.48, "Ge": 0.0}, "in_equilibrium_with": ["the phases into which the crystal would decompose, in its place", "solid GeS₂ from the Materials Project", "solid GeSe from Alexandria"]}, "capture_of_a_carrier": {"charge_before": 0, "captures": "electron", "zero_phonon_line_eV": 0.77, "relaxation_energy_eV": 0.45, "mean_phonon_energy_meV": 16, "huang_rhys_factor": 28.5, "classical_barrier_to_nonradiative_capture_eV": 0.06, "emission_peak_if_radiative_eV": null, "emission_width_at_300_K_eV": null}}, "structure": {"cell": {"a": 5.877, "b": 5.877, "c": 11.481, "alpha": 101.78, "beta": 102.24, "gamma": 100.62}, "sites": [["Ge", "2i", 0.1279, 0.2457, 0.1247], ["Ge", "2i", 0.2415, 0.6162, 0.6207], ["Ge", "2i", 0.244, 0.8698, 0.3799], ["Ge", "2i", 0.3624, 0.255, 0.8678], ["Se", "2i", 0.2074, 0.6968, 0.1511], ["Se", "2i", 0.2975, 0.8065, 0.8499], ["Se", "2i", 0.3034, 0.2988, 0.3547], ["S", "2i", 0.1889, 0.2113, 0.6501]], "relaxed_in": "r²SCAN+rVV10", "starting_structure": "an ordered model of a disordered alloy, made by putting other elements into a structure from the Materials Project or the Crystallography Open Database and relaxing it with the learned potential PET-OMat"}, "ground_state": {"method": "r²SCAN+rVV10", "program": "our DFT code", "energy_above_hull_meV_per_atom": 31, "magnetic_order": "none"}, "notes_on_the_results": {"notes": ["Charges from +2 to −2 were calculated, in a supercell of 64 atoms whose images lie 11.8 Å apart. There, at one mean-value k-point, away from Γ, VASP relaxed 62 defect structures with PBEsol, and then, with r²SCAN+rVV10, the best at each charge that the defect held. A relaxation stops, often at its first step in the second functional, once it is predicted to gain under 4 meV more in the first or 8 meV in the second, and that gain is counted. One that runs out of steps may have up to 50 meV left. The size correction (after Kumagai and Oba) uses a static permittivity of 17 to 22 by axis. Each of three sites of Ge had its own search through the charges. The numbers here are for the site Ge2, on which the defect costs least in r²SCAN+rVV10, to within 0.05 eV, at a charge of 0. Of the four sites that Ge has, only three were calculated.", "Aligned by the mean electrostatic potential, HSE06's valence-band top lies 0.15 eV below r²SCAN+rVV10's, and its conduction-band bottom 0.21 eV above r²SCAN+rVV10's, whose gap is 1.10 eV with the supercell's settings. Unless it is said below, a deep level stays put while those edges move, so its depth changes by that edge's shift.", "With r²SCAN+rVV10, VASP also relaxed the states that are stable or nearly so in a larger supercell, of 144 atoms whose images lie 15.6 Å apart, and corrected them likewise. That changed their energies by −0.05 eV at +2, +0.26 eV at +1, +0.24 eV at 0, +0.18 eV at −1 and +0.01 eV at −2. The results include those changes, while the structures, the relaxation that follows a capture and any other state's energy are the first cell's. Counting from the valence-band top, the first cell alone gave (0/−1) at 0.74 eV; (−1/−2) at 0.75 eV.", "The level (0/−2) takes more than one electron at once, but there the charge −1 lies 0.05 eV higher, so near that a negative U isn't shown. No positive state was found to be stable in the gap (though the crossing (+2/0) lies only 0.01 eV inside the valence band).", "At a charge of 0, it has 2 Se at 2.34 to 2.77 Å and 1 Ge at 2.61 Å, where Ge had 1 S at 2.44 Å and 2 Se at 2.57 Å, and lies 1.2 Å off the site. At a charge of −2, it has 1 Se at 2.31 Å and 2 Ge at 2.63 to 2.71 Å, where Ge had 1 S at 2.44 Å and 2 Se at 2.57 Å, and lies 1.4 Å off the site.", "At a charge of +2 it or the atoms near it can rearrange, but the best such structure that was found misses being stable by 0.01 eV where it comes nearest: it has 1 S at 2.24 Å and 2 Se at 2.42 to 2.51 Å, where Ge had 1 S at 2.44 Å and 2 Se at 2.57 Å, and lies 0.4 Å off the site.", "These energies put the crystal 31 meV per atom above its competing phases of other formulas, so it is taken as level with them, which narrows the chemical potentials' range or fixes them.", "At a charge of 0 the defect can capture an electron from the conduction-band bottom, which frees 0.77 eV. The atoms then move, by 5.7 amu^½ Å in mass-weighted distance, and give 0.45 eV to phonons, so the emission peaks at 0.32 eV. Of that relaxation, 0.06 eV is the correction for the cell's size, mostly for the ions' polarisation beyond it. The motion and its forces are only those within the cell. By the forces that set off that motion, the phonons' mean energy is 16 meV, and so the Huang–Rhys factor is 29. That makes the band 0.20 eV wide at half its height in the cold, and 0.36 eV at 300 K. The two states' parabolas cross 0.06 eV up, which is the classical barrier to capture without light. Any error in HSE06's gap passes into these energies. This capture is at the level (0/−1), 0.68 eV above the valence-band top and 0.77 eV below the conduction-band bottom. That isn't among the levels above, since the state at a charge of −1 misses being stable by 0.05 eV where it comes nearest. In that state, with one unpaired electron and 64% of the atoms' spin on two Se and one Ge, it has 1 Se at 2.32 Å and 2 Ge at 2.65 to 2.82 Å, where Ge had 1 S at 2.44 Å and 2 Se at 2.57 Å, and lies 1.3 Å off the site. Stiff modes rule the phonons' mean energy, so the Huang–Rhys factor is a lower bound. By these energies so much of what the capture frees goes to phonons that it would hardly give light, so its peak and width are only for information. In our tests in GaN, this method's emission peaks were 0.15 to 0.9 eV too low.", "The levels on the other sites are only for information, and are from r²SCAN+rVV10's energies in the first supercell, counted from HSE06's valence-band top. On Ge1 it costs 0.08 eV more in mid-gap, and has (+2/0) at 0.03 eV; (0/−2) unsettled at 0.70 eV. On Ge3 it costs 0.01 eV more in mid-gap, and has (0/−2) at 0.74 eV. So a lower state on another site may have been missed.", "The charge +1 would be stable if its energy weren't taken to move with the valence-band top from r²SCAN to HSE06. In our runs HSE06 gave about two thirds of such defects a positive charge, so any level near that band may be wrong, and +1 may be stable.", "At a charge of +1, where it isn't stable, the last carriers may be the band's own, which only so small a cell holds near the defect. Only the nearest neighbours are listed, so longer bonds may be left out. An element's sites are numbered in the order in which the structure lists them."]}, "run_times": {"this_property": ["Our DFT code, r²SCAN single point (16 atoms, 32 k-points): 13 s on 4 vCPUs (AMD EPYC).", "Our DFT code, r²SCAN single point (16 atoms, 140 k-points): 18 s on 16 vCPUs (AMD EPYC).", "Our DFT code, r²SCAN single point with band energies, 3 runs (16 atoms): from 8 s (60 k-points, bands at 4 k-points) to 20 s (32 k-points, bands at 133 k-points) on 16 vCPUs (AMD EPYC), summing to 41 s.", "Our DFT code, r²SCAN single point with band energies (16 atoms, 32 k-points, bands at 15 k-points): 17 s on 4 vCPUs (AMD EPYC).", "Our DFT code, HSE06 single point with band energies (16 atoms, 60 k-points, bands at 9 k-points): 6.8 min on 32 vCPUs (AMD EPYC).", "Our DFT code, r²SCAN DFPT Γ-point phonons, permittivity and Born charges with their ground state (16 atoms, 84 k-points, 216-point k-mesh for the density and further k-points of its own for the field's response): 7.6 min on 16 vCPUs (AMD EPYC).", "pydefect, finite-size charge corrections, 71 runs: 2 to 7 s each on 4 vCPUs, summing to 3.4 min.", "Its runs, timed or not, include those on the perfect crystal, and any on an element, but not those behind its hull of competing phases."]}}